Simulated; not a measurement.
{"formula": "SnGeS2", "space_group": "Pmc2_1", "property": "lattice thermal conductivity", "of": {"temperature_K": 300}, "method": {"name": "the phonons' Boltzmann equation with three-phonon, four-phonon and isotope scattering, and wave-like tunnelling between branches, on forces from r²SCAN+rVV10", "program": "The DFT code, phono3py 4.13 and FourPhonon 1.3, with our own scripts for the force constants", "known_error": "In our test of r²SCAN+rVV10 near 300 K on 14 crystals of layers or chains, and none of molecules, it was typically a factor of 1.4 from the measured value, and mostly too high."}, "notes": ["Sn and Ge are ordered here on sites with like surroundings, over which a real sample may mix them at random. The conductivity is the ordered model's. Scattering by disorder is left out, so the disordered alloy's may be several times lower, above all where it mixes unlike masses.", "The conductivity is a mean over directions, for the perfect lattice as it is at 0 K, whether or not that survives to this temperature.", "The force constants were fitted to the forces in 178 randomly displaced supercells, with Born charges found by perturbation theory with r²SCAN.", "Across weak bonds the value is the least sure: in three layered crystals, other random supercells moved it by 11 to 24%, and the ratio of the best direction to the worst by up to 37%.", "The strongest bonds set the cubic forces' share, which says little of a loosely held atom.", "The carriers' medians are weighted by the heat that each mode carries, and that of the free path needn't be the product of the other two. These medians follow whichever modes still carry the heat, so more scattering can raise them.", "The carriers' speed along a direction is only its part that way, and the figures that name no direction are of the mean.", "Branches are counted from the lowest at each wavevector.", "The phonons' mesh has 1,275 wavevectors, and a listed mode's share of the heat is that of all its equivalent wavevectors together. The modes nearest Γ also stand for the longer waves that the mesh misses, so their shares, and those of the lowest frequencies, depend on the mesh.", "Tunnelling between branches is in the conductivity, and is left out of the shares of the heat and of the medians.", "An element's sites are numbered in the order in which the structure lists them.", "Wavevectors q are in the reciprocal axes of the conventional cell.", "The values leave out spin–orbit coupling."], "caution": "The crystal's structure or ground state is in some doubt; see the notes after the results.", "structure": {"cell": {"a": 3.777, "b": 4.446, "c": 10.802}, "sites": [["Sn", "2a", 0, 0.1217, 0], ["Ge", "2b", 0.5, 0.3877, 0.2381], ["S", "2a", 0, 0.262, 0.7571], ["S", "2b", 0.5, 0.273, 0.4552]], "relaxed_in": "r²SCAN+rVV10", "starting_structure": "a calculated one from the Open Quantum Materials Database"}, "values": {"conductivity_W_per_m_K": 2.5, "conductivity_by_axis_W_per_m_K": {"a": 4.5, "b": 1.8, "c": 1.4}, "isotopically_pure_conductivity_W_per_m_K": 2.6, "conductivity_in_100_nm_grains_W_per_m_K": 2.0, "conductivity_by_axis_within_one_100_nm_grain_W_per_m_K": {"a": 3.6, "b": 1.3, "c": 1.0}, "frequency_below_which_heat_is_carried_in_100_nm_grains_cm-1": {"50%": 61, "90%": 125}, "percent_of_heat_by_the_lowest_three_branches_in_100_nm_grains": 44, "lattice_thermal_diffusivity_mm2_per_s": 1.5, "isochoric_heat_capacity_MJ_per_m3_K": 1.72, "heat_carriers": {"median_free_path_nm": 15, "median_speed_km_per_s": 1.7, "median_lifetime_ps": 8.5, "percent_of_heat_capacity_that_carries_half_the_heat": 2.0}, "heat_carriers_along_the_best_direction": {"median_speed_km_per_s": 1.5, "median_lifetime_ps": 6.8, "percent_of_heat_capacity_that_carries_half_the_heat": 3.0}, "heat_carriers_along_the_worst_direction": {"median_speed_km_per_s": 1.6, "median_lifetime_ps": 17, "percent_of_heat_capacity_that_carries_half_the_heat": 0.28}, "frequency_below_which_heat_is_carried_cm-1": {"50%": 47, "90%": 119}, "percent_of_heat_by_frequency_cm-1": {"0 to 25": 22, "25 to 50": 31, "50 to 75": 19, "75 to 100": 12, "100 to 125": 8, "125 to 150": 2, "150 to 175": 0, "175 to 200": 0, "200 to 225": 2, "over 225": 4}, "percent_of_heat_by_branch": {"1": 17, "2": 17, "3": 21, "4": 7, "5": 8, "6": 6, "7 to 24": 24}, "modes_that_carry_the_most_heat": [{"branch": 3, "at": "q = (1/17, 1/15, 0)", "equivalent_wavevectors": 4, "frequency_cm-1": 32, "speed_km_per_s": 4.2, "lifetime_ps": 28, "percent_of_heat": 2.2}, {"branch": 3, "at": "q = (1/17, 0, 0)", "equivalent_wavevectors": 2, "frequency_cm-1": 22, "speed_km_per_s": 4.1, "lifetime_ps": 50, "percent_of_heat": 2.2}, {"branch": 3, "at": "q = (1/17, 1/15, 1/5)", "equivalent_wavevectors": 8, "frequency_cm-1": 37, "speed_km_per_s": 3.6, "lifetime_ps": 19, "percent_of_heat": 2.1}, {"branch": 3, "at": "q = (0, 1/15, 0)", "equivalent_wavevectors": 2, "frequency_cm-1": 15, "speed_km_per_s": 2.8, "lifetime_ps": 94, "percent_of_heat": 1.8}, {"branch": 3, "at": "q = (1/17, 0, 1/5)", "equivalent_wavevectors": 4, "frequency_cm-1": 31, "speed_km_per_s": 3.6, "lifetime_ps": 27, "percent_of_heat": 1.7}, {"branch": 2, "at": "q = (1/17, 0, 0)", "equivalent_wavevectors": 2, "frequency_cm-1": 16, "speed_km_per_s": 3.0, "lifetime_ps": 68, "percent_of_heat": 1.6}, {"branch": 3, "at": "q = (0, 0, 1/5)", "equivalent_wavevectors": 2, "frequency_cm-1": 21, "speed_km_per_s": 3.3, "lifetime_ps": 40, "percent_of_heat": 1.4}, {"branch": 3, "at": "q = (0, 1/15, 1/5)", "equivalent_wavevectors": 4, "frequency_cm-1": 28, "speed_km_per_s": 3.2, "lifetime_ps": 26, "percent_of_heat": 1.3}], "heat_capacity_weighted_anharmonic_linewidth_percent_of_frequency": 2.1, "cubic_forces_at_classical_thermal_displacements_percent_of_harmonic": 20, "four_phonon_percent_of_heat_carrying_phonons_scattering": 9, "tunnelling_percent_of_conductivity": 4}, "ground_state": {"method": "r²SCAN+rVV10", "program": "dft", "energy_above_hull_meV_per_atom": 20, "magnetic_order": "none"}, "notes_on_the_results": {"notes": ["The conductivity would be 11% higher without four-phonon scattering, and 2% lower in the relaxation-time approximation.", "Our own correction for the longest sound waves, which phono3py's mesh samples poorly, gives 9% of the conductivity.", "The grains' walls are taken to scatter every phonon. The conductivity in grains includes 0.12 W/(m K) of tunnelling, which was calculated again with the walls' scattering added to the modes' widths. The values by axis within one grain include tunnelling.", "Tunnelling isn't calculated again for the mean values without four-phonon scattering and with one isotope of each element, but is held at 0.11 W/(m K).", "By the fitted force constants, the lowest optical mode at Γ is 43 cm⁻¹, moving the atoms mostly along b, with 67% of its kinetic energy on Sn, 17% on Ge and 16% on S (11% on S2); and the lowest mode of the waves that double the cell, at q = (0, 0, 1/2), is 32 cm⁻¹, moving the atoms mostly along b, with 53% of its kinetic energy on Sn, 25% on Ge and 22% on S (12% on S2 and 10% on S1). Under 40 cm⁻¹ the fit can be off by tens of cm⁻¹, and can hide a weak instability. A mode can be low because its atoms are heavy, so these shares needn't show which atom is held most loosely.", "A separate calculation of its harmonic spectrum, by frozen waves, found no imaginary mode at its own wavevectors.", "The remaining notes are on the crystal's structure and ground state.", "At its size, the gap in r²SCAN+rVV10 is typically 20 to 40% too narrow, by our tests, and can be under half the real one."]}, "run_times": {"this_property": ["Drawing of randomly displaced supercells: 1 s on 4 vCPUs (AMD EPYC).", "r²SCAN+rVV10 single point, 144 runs: from 5 s (32 atoms, 2×2×2 k-mesh) to 16 s (40 atoms, 18 k-points) on 16 vCPUs (AMD EPYC), summing to 22 min.", "r²SCAN+rVV10 single point, 38 runs (24 atoms, 12 k-points): 13 to 17 s each on 4 vCPUs (AMD EPYC), summing to 9.2 min.", "r²SCAN DFPT permittivity and Born charges with their ground state (8 atoms, 120 k-points, 360-point k-mesh for the density and further k-points of its own for the field's response): 61 s on 16 vCPUs (AMD EPYC).", "phono3py and FourPhonon, phonon Boltzmann transport with three-phonon scattering and randomly sampled four-phonon processes, after a fit of force constants to given forces (8 atoms, 1,275 three-phonon q-points): 3.6 min on 16 vCPUs (AMD EPYC).", "Together these used 7.8 vCPU-hours."]}}